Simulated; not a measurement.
{"formula": "La3Sn", "space_group": "Pm-3m", "property": "Mössbauer parameters", "of": {"nucleus": "119Sn"}, "method": {"name": "r²SCAN", "program": "dft", "known_error": "In our tests its isomer shifts missed 27 measured ones by 0.12 mm/s on average, and its splittings were typically a quarter off, and too large for tin(II)."}, "notes": ["The parameters are for atoms at rest.", "The hyperfine field rests on the calculated magnetic order, leaves out its orbital and dipolar parts, and isn't given as a value. At Sb in Pd₂MnSb it was 15% too large (Phys. Rev. C 13, OSTI 7362589).", "The isomer shift is against CaSnO₃ or SnO₂, from the density at the nucleus by a straight line that is fitted to measured shifts. How well it ranks similar crystals hasn't been tested.", "The values leave out spin–orbit coupling."], "caution": "The crystal's structure or ground state is in some doubt; see the notes after the results.", "structure": {"cell": {"a": 5.047}, "sites": [["La", "3c", 0, 0.5, 0.5], ["Sn", "1a", 0, 0, 0]], "relaxed_in": "r²SCAN", "starting_structure": "a calculated one from the Materials Project"}, "values": {"sites": {"Sn": {"isomer_shift_mm_per_s": 1.77, "quadrupole_splitting_mm_per_s": 0, "contact_hyperfine_field_T": null}}}, "ground_state": {"method": "r²SCAN", "program": "dft", "energy_above_hull_meV_per_atom": 0, "magnetic_order": "ferromagnetic", "kind_of_order_is_decided_in_this_method": false}, "notes_on_the_results": {"notes": ["At Sn the calculation gives a contact hyperfine field of −2.5 T, counted as positive along the crystal's net spin moment.", "By Löwdin's projections, Sn's valence shell holds 1.37 s and 3.04 p electrons. These counts move charge from anions to cations, so they compare only between sites with like neighbours, and to about 0.03 electron. In a few test crystals an s electron was worth about +3.6 mm/s of shift, and a p electron −0.4.", "The remaining notes are on the crystal's structure and ground state.", "Learned potentials relaxed some other structures of this formula and put them higher, and DFT didn't calculate them, so one may still be lower.", "The magnetic order is undecided, since the lowest states are too close to rank with confidence. DFT often gives a metal weak moments that the real one lacks, so this one's may not be real."]}, "run_times": {"this_property": ["r²SCAN single point with electric field gradients (4 atoms, 8,788 k-points, spin-polarised): 21 s on 16 vCPUs (AMD EPYC).", "r²SCAN single point with electric field gradients (4 atoms, 3,456 k-points, spin-polarised): 64 s on 4 vCPUs (Intel Xeon).", "r²SCAN single point (4 atoms, 13×13×13 k-mesh, spin-polarised): 26 s on 4 vCPUs (AMD EPYC).", "Together these used 12 vCPU-minutes."]}}